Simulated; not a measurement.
{"material": "amorphous Si₈₄B₁₀La₆ oxynitride with 67% N", "family": "silicate glasses and oxynitrides", "design": {"base": "Si", "second": "La", "second_percent": 6, "third": "B", "third_percent": 10, "fourth": null, "fourth_percent": 0, "nitrogen": 67}, "nominal_atomic_percent": {"B": 4.1, "La": 2.46, "N": 39.52, "O": 19.47, "Si": 34.45}, "method": "One cell of this glass, which learned potentials quenched from the melt and DFT then relaxed. One cell's values scatter about the glass's. Springs kept the hot anions from pairing. So fast a quench leaves more disorder than a real glass has, and the composition may really crystallise or unmix. VASP then calculated the cells in r²SCAN+rVV10 at one k-point, without spin. A cell counts as relaxed if no force is over 0.15 eV/Å. A learned potential proposes how the ions follow a strain or a field, and directions in which it slides are pinned. That can leave one cell's modulus a fifth too high. The moduli are Voigt's averages, an upper bound. Neighbours are counted within 1.32 times the cation's usual distance to its three nearest anions, and their means are over the cations. The mean bond length averages each kind of bond's median. The formation energy is from the elements' crystals and molecules, whose runs had their own cutoff and k-meshes, with no correction. The electrons' responses are plain r²SCAN's. The spectrum is of independent electrons on a finer mesh, with the empty bands raised by HSE06's shift. Tauc's line is fitted where α is 30,000 to 200,000 per cm, and no gap is given where it ends well below the cells' lowest transitions. The index is at 633 nm, from ε∞ in a finite field, with that spectrum's dispersion.", "check_against_measurements": {"summary": "Against measurements on dense films and bulk glasses of oxides and oxynitrides, this method's mean error, and its root-mean-square error in a change, were: density 1% low and 5% (45 cases); Young's modulus 18% low and 21% (29 cases); index 1% high and 3% (34 cases); dielectric constant κ 3% low and 37% (76 cases); Tauc gap 13% low and 23% (31 cases, and 1 with no value). Over amorphous materials of all sorts, they were 1% high and 2% for 50 bond lengths, and 1% high and 13% for 53 coordination numbers. No formation energy or thermal conductivity was compared.", "properties": {"density": {"bar": "met", "least_change_taken_as_resolved": "12%"}, "Young's modulus": {"bar": "missed, with an error in a change of 21% (23% among films), against a bar of 11% and 64% for predicting no change", "least_change_taken_as_resolved": "26%"}, "refractive index": {"bar": "missed, with an error in a change of 4.1% among films, against a bar of 3.5% and 19% for predicting no change", "least_change_taken_as_resolved": "7%"}, "dielectric constant κ": {"bar": "missed, with an error in a change of 37% (45% among films), against a bar of 15% and 90% for predicting no change", "least_change_taken_as_resolved": "57%"}, "Tauc gap": {"bar": "missed, with an error in a change of 23%, against a bar of 9% and 39% for predicting no change", "least_change_taken_as_resolved": "26%"}, "mean bond length": {"bar": "missed, with an error in a change of 2.7% among films, against a bar of 2% and 22% for predicting no change", "least_change_taken_as_resolved": "4%"}, "mean coordination number": {"bar": "missed, with an error in a change of 13% (15% among films), against a bar of 10% and 69% for predicting no change", "least_change_taken_as_resolved": "17%"}}}, "atoms_in_the_cell": {"B": 4, "La": 3, "N": 39, "O": 20, "Si": 34}, "density_g_per_cm3": 3.078, "youngs_modulus_gpa": 142.111, "mean_coordination": 4.0, "mean_bond_length_angstrom": 1.768, "formation_energy_ev_per_atom": -1.677, "static_dielectric_constant": 8.471, "refractive_index": 1.878, "tauc_gap_ev": 4.394, "bulk_modulus_gpa": 114.403, "shear_modulus_gpa": 54.955, "electronic_dielectric_constant": 3.44, "hse06_gap_between_levels_at_gamma_ev": 3.436, "failures": [], "structure_from_the_learned_potential": {"cubic_cell_side_angstrom": 10.738, "positions_angstrom": {"B": [[3.594, 2.347, 8.05], [9.682, 2.609, 3.863], [8.106, 0.988, 2.598], [10.699, 6.76, 1.404]], "La": [[5.117, 9.328, 4.931], [2.938, 3.597, 0.531], [6.622, 3.995, 3.099]], "N": [[4.776, 3.773, 5.313], [10.513, 2.883, 5.011], [8.103, 7.514, 6.647], [3.722, 8.295, 6.763], [7.892, 6.287, 9.715], [6.403, 10.334, 0.041], [8.224, 10.494, 6.482], [8.175, 2.398, 6.767], [3.763, 9.38, 9.686], [7.775, 8.671, 9.29], [0.576, 6.771, 6.35], [10.259, 9.291, 6.881], [3.111, 1.787, 6.65], [8.108, 5.576, 4.444], [9.088, 1.327, 3.663], [7.001, 1.729, 2.184], [5.625, 6.861, 5.377], [6.556, 0.64, 8.363], [1.584, 8.051, 8.641], [5.713, 7.621, 0.129], [1.297, 5.4, 8.836], [3.29, 9.907, 3.361], [9.66, 4.252, 7.365], [8.512, 10.411, 2.094], [6.51, 4.957, 0.786], [2.185, 10.437, 8.027], [0.78, 7.165, 0.457], [8.985, 9.045, 4.167], [6.842, 4.975, 6.894], [10.106, 6.954, 8.506], [3.84, 1.406, 9.273], [4.014, 5.471, 7.395], [1.418, 4.31, 6.601], [0.568, 10.38, 2.772], [5.085, 2.905, 7.836], [9.859, 6.413, 2.335], [9.49, 3.71, 2.917], [0.077, 1.294, 7.19], [3.038, 6.139, 4.876]], "O": [[4.553, 0.749, 1.496], [10.546, 1.799, 1.181], [1.317, 8.163, 4.184], [1.706, 0.273, 0.063], [0.923, 4.089, 1.136], [2.33, 3.644, 4.075], [5.958, 2.223, 10.56], [7.524, 3.719, 9.118], [0.457, 5.394, 4.28], [8.046, 7.956, 1.387], [2.294, 1.555, 2.177], [1.584, 10.608, 5.321], [6.363, 8.939, 3.157], [3.824, 5.621, 0.029], [9.08, 0.185, 9.061], [4.334, 4.599, 2.752], [9.108, 4.018, 0.305], [5.814, 1.105, 5.793], [4.203, 1.587, 4.004], [2.797, 3.37, 8.679]], "Si": [[7.192, 6.271, 5.731], [10.215, 3.441, 1.34], [3.647, 4.634, 4.214], [5.244, 4.347, 6.927], [1.017, 0.751, 1.495], [3.581, 0.71, 2.801], [5.492, 1.788, 9.058], [9.695, 10.451, 3.344], [2.509, 4.732, 7.851], [6.065, 1.065, 0.973], [9.677, 0.03, 7.521], [4.128, 6.744, 6.181], [1.067, 3.957, 5.02], [0.199, 5.391, 7.445], [9.913, 2.661, 6.608], [1.733, 0.698, 6.725], [1.721, 9.723, 3.921], [7.875, 8.942, 2.687], [5.296, 5.994, 0.348], [5.189, 9.157, 10.466], [1.412, 6.72, 4.889], [7.79, 4.708, 10.39], [8.825, 8.955, 5.898], [0.848, 6.854, 9.618], [7.991, 3.923, 7.575], [7.149, 1.031, 6.779], [8.445, 7.317, 8.389], [2.796, 0.124, 9.57], [0.35, 7.984, 7.485], [7.54, 10.359, 9.351], [4.419, 2.069, 5.551], [7.473, 7.654, 10.672], [9.517, 5.392, 3.54], [2.946, 8.869, 8.123]]}}, "structure_relaxed_by_dft": {"cubic_cell_side_angstrom": 10.716, "positions_angstrom": {"B": [[3.59, 2.331, 8.021], [9.67, 2.599, 3.861], [8.079, 0.985, 2.6], [0.003, 6.768, 1.43]], "La": [[5.098, 9.32, 4.891], [2.926, 3.53, 0.488], [6.631, 3.992, 3.106]], "N": [[4.778, 3.771, 5.287], [10.504, 2.876, 5.001], [8.091, 7.497, 6.634], [3.709, 8.29, 6.733], [7.848, 6.264, 9.683], [6.385, 10.33, 0.053], [8.218, 10.476, 6.477], [8.165, 2.396, 6.742], [3.768, 9.37, 9.66], [7.712, 8.647, 9.268], [0.563, 6.761, 6.331], [10.246, 9.277, 6.878], [3.11, 1.783, 6.625], [8.115, 5.559, 4.441], [9.066, 1.327, 3.668], [6.963, 1.725, 2.211], [5.623, 6.843, 5.372], [6.556, 0.653, 8.355], [1.582, 8.039, 8.631], [5.675, 7.599, 0.176], [1.294, 5.392, 8.828], [3.27, 9.87, 3.299], [9.639, 4.243, 7.356], [8.481, 10.384, 2.092], [6.5, 4.941, 0.797], [2.184, 10.422, 8.007], [0.817, 7.175, 0.48], [8.964, 9.017, 4.165], [6.836, 4.974, 6.884], [10.083, 6.943, 8.504], [3.843, 1.405, 9.254], [3.998, 5.465, 7.377], [1.41, 4.311, 6.595], [0.552, 10.355, 2.759], [5.08, 2.905, 7.812], [9.867, 6.439, 2.357], [9.485, 3.706, 2.909], [0.087, 1.291, 7.183], [3.039, 6.131, 4.852]], "O": [[4.514, 0.788, 1.469], [10.495, 1.791, 1.164], [1.301, 8.146, 4.174], [1.695, 0.294, 0.057], [0.924, 4.069, 1.112], [2.346, 3.621, 4.07], [5.941, 2.247, 10.554], [7.497, 3.687, 9.098], [0.472, 5.376, 4.269], [8.04, 7.916, 1.376], [2.255, 1.564, 2.186], [1.58, 10.582, 5.295], [6.351, 8.881, 3.151], [3.829, 5.545, 10.67], [9.068, 0.168, 9.066], [4.341, 4.605, 2.719], [9.09, 4.013, 0.291], [5.807, 1.096, 5.779], [4.201, 1.562, 3.987], [2.783, 3.347, 8.656]], "Si": [[7.187, 6.256, 5.715], [10.188, 3.432, 1.33], [3.651, 4.631, 4.185], [5.235, 4.349, 6.913], [0.987, 0.748, 1.487], [3.55, 0.709, 2.78], [5.492, 1.806, 9.046], [9.662, 10.431, 3.347], [2.501, 4.722, 7.85], [6.048, 1.076, 0.979], [9.664, 0.033, 7.523], [4.12, 6.737, 6.164], [1.084, 3.943, 5.014], [0.194, 5.388, 7.439], [9.91, 2.66, 6.6], [1.731, 0.697, 6.702], [1.715, 9.697, 3.892], [7.87, 8.904, 2.678], [5.268, 5.961, 0.37], [5.17, 9.144, 10.483], [1.412, 6.705, 4.882], [7.756, 4.685, 10.369], [8.815, 8.937, 5.895], [0.85, 6.845, 9.615], [7.974, 3.913, 7.561], [7.142, 1.028, 6.768], [8.412, 7.3, 8.373], [2.797, 0.129, 9.55], [0.35, 7.967, 7.473], [7.519, 10.338, 9.348], [4.417, 2.07, 5.53], [7.429, 7.622, 10.652], [9.525, 5.383, 3.532], [2.942, 8.854, 8.109]]}}, "run_times": ["melt and quench on the learned potential PET-MAD-S 1.6 (with VASP's single points, to correct its pressure), 6 runs (100 atoms): 3,935 to 10,123 s each on 4 vCPUs (AMD EPYC, Intel Xeon).", "r²SCAN+rVV10 relaxation in VASP, 6 runs (100 atoms): 327 to 1,497 s each on 16 vCPUs (AMD EPYC, Intel Xeon).", "r²SCAN response to a field in VASP, 4 runs (100 atoms): 757 to 1,715 s each on 16 vCPUs (AMD EPYC, Intel Xeon).", "r²SCAN+rVV10 force constants in VASP, 4 runs (100 atoms): 401 to 630 s each on 16 vCPUs (AMD EPYC, Intel Xeon).", "r²SCAN+rVV10 elastic constants in VASP, 6 runs (100 atoms): 627 to 1,756 s each on 16 vCPUs (AMD EPYC, Intel Xeon).", "HSE06 levels in VASP, 4 runs (100 atoms): 141 to 226 s each on 16 vCPUs (AMD EPYC, Intel Xeon).", "r²SCAN optical spectrum in VASP, 4 runs (100 atoms): 419 to 682 s each on 16 vCPUs (AMD EPYC, Intel Xeon)."]}